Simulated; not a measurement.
{"formula": "PtGeAs", "space_group": "P2_1/c", "property": "band gap", "method": {"name": "HSE06, without phonons or spin–orbit coupling, but for the values that name the coupling", "program": "dft", "known_error": "In our tests on nine compounds of Pd, Pt or Ir without moments, none an oxide, fluoride or chloride, HSE06 missed the measured gap by 0.3 eV on average, either way."}, "notes": ["HSE06's band edges were sought on its k-mesh, at points where the ground state's bands lie at or near their edges, and where its own levels pointed to a narrower gap. So a place that symmetry doesn't fix is usually taken from those bands, and is only rough.", "The change that spin–orbit coupling makes to the gap is from HSE06 made self-consistent with it.", "Coordinates of k are in the reciprocal axes of the conventional cell."], "values": {"band_gap_eV": 0.2, "gap_type": "indirect", "valence_top_at": "zone-boundary point k = (0.5, 0, 0)", "conduction_bottom_at": "near k = (0.2, 0.48, 0.28)", "least_direct_gap_eV": 0.53, "least_direct_gap_at": "zone-boundary point k = (0.5, 0.5, −0.5)", "band_gap_with_spin_orbit_eV": 0.21, "least_direct_gap_with_spin_orbit_eV": 0.54}, "structure": {"cell": {"a": 6.201, "b": 6.199, "c": 6.295, "beta": 115.29}, "sites": [["Pt", "4e", 0.2335, -0.0006, 0.216], ["Ge", "4e", 0.1629, 0.631, 0.3192], ["As", "4e", 0.3372, 0.1242, 0.6342]], "relaxed_in": "r²SCAN", "starting_structure": "a guess, made by putting other elements into another crystal's structure, and relaxing or resizing it with learned potentials"}, "ground_state": {"method": "r²SCAN", "program": "dft", "energy_above_hull_meV_per_atom": 0, "band_gap_eV": 0.06, "band_gap_with_spin_orbit_eV": 0.0, "magnetic_order": "none"}, "run_times": {"this_property": ["HSE06 single point with band energies, 6 runs (12 atoms): from 24 s (36 k-points, bands at 5 k-points) to 40 s (72 k-points, bands at 5 k-points) on 16 vCPUs (AMD EPYC), summing to 3.1 min.", "HSE06+SOC single point with band energies, 2 runs (12 atoms, 48 k-points): 2.6 min (bands at 5 k-points) and 2.6 min (bands at 2 k-points) on 32 vCPUs (AMD EPYC).", "Together these used 3.6 vCPU-hours."]}}